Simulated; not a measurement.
{"formula": "LaY2As3", "space_group": "P-3m1", "property": "Bader charges", "method": {"name": "r²SCAN+rVV10, with Bader's analysis of the density", "program": "our DFT code", "known_error": "In our tests on over 100 crystals, our DFT code's and VASP's mean charges of an element differed by 0.01 e in the median, and by about 0.3 e at most, in perchlorates, where our DFT code's match a calculation with all the electrons."}, "notes": ["Sites are numbered by element in the order of the structure's list, and are given only where an element's atoms differ by 0.05 e or more.", "A Bader charge is not an oxidation state: in a salt it's usually smaller, and in an alloy it also counts how the atoms share the space.", "Our own script averages the atoms' charges, and gives any maximum of the density on a bond between two like atoms of a non-metal or metalloid to those atoms.", "Electrons between the atoms, as in an electride, count as an atom's unless the density has a maximum there."], "structure": {"cell": {"a": 4.193, "c": 10.272}, "sites": [["La", "1a", 0, 0, 0], ["Y", "2d", "1/3", "2/3", 0.3397], ["As", "1b", 0, 0, 0.5], ["As", "2d", "1/3", "2/3", 0.8212]], "relaxed_in": "r²SCAN+rVV10", "starting_structure": "a calculated one from the Open Quantum Materials Database"}, "values": {"mean_charges_e": {"La": 1.65, "Y": 1.83, "As": -1.77}, "charges_of_unlike_sites_e": {"As1": -1.83, "As2": -1.74}, "mean_basin_volumes_Å3": {"La": 22.2, "Y": 15.8, "As": 34.2}}, "ground_state": {"method": "r²SCAN+rVV10", "program": "our DFT code", "energy_above_hull_meV_per_atom": 13, "magnetic_order": "none"}, "run_times": {"this_property": ["Our DFT code, r²SCAN+rVV10 single point with Bader charges (6 atoms, 576 k-points): 17 s on 4 vCPUs (AMD EPYC)."]}}